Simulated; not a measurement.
{"formula": "MnNi8Al2", "space_group": "C2/m", "property": "orbital make-up of the electronic states", "method": {"name": "r²SCAN, with Löwdin's projections of the states", "program": "our DFT code", "known_error": "In our tests on 61 crystals, our DFT code and VASP agreed within 0.05 eV on a centre and 1 point on a share nine times in ten, but another choice of orbitals often changes a share by 10 to 60% of itself, and typically moves a centre by 0.1 eV, or by 0.3 for an early metal's d and 0.7 for a metal's p."}, "notes": ["Our DFT code projects the states on free atoms' orbitals, made orthogonal by Löwdin's method, and our own script averages over energy, so counts and shares are approximate.", "A shell's centre is the mean energy of the middle 80% of its filled states, over all its element's atoms, and its marks are the means around their 10% and 90% points. Its count includes its share of the bonds, so a formally empty shell has one too.", "Energies are from the Fermi level, and states are counted down to −12 eV, or −17 for Al 3p. A shell may have gaps between its marks, so its centre is a mean and needn't be a level. Weight in a distant band can pull a mark far out, and the centre too.", "Densities of states are of both spins, and are converged to about 5%, except beside narrow peaks and in dips. Those at the Fermi level are averaged over about 0.1 eV, so beside a steep edge they take in its tail.", "The rest of the states lies in shells that aren't named, such as most elements' outer s, or in no orbital, as between the atoms. Most metals' empty p shells aren't projected on, so their neighbours' counts and shares take in part of that weight.", "The remaining notes are on the crystal's structure and ground state.", "r²SCAN can give a metal moments that are too large, or that the real one lacks, and can choose the wrong order."], "structure": {"cell": {"a": 12.62, "b": 3.602, "c": 5.665, "beta": 107.13}, "sites": [["Mn", "2a", 0, 0, 0], ["Ni", "4i", 0.0926, 0, 0.4593], ["Ni", "4i", 0.1792, 0, 0.9105], ["Ni", "4i", 0.361, 0, 0.8118], ["Ni", "4i", 0.4582, 0, 0.2794], ["Al", "4i", 0.2758, 0, 0.3455]], "relaxed_in": "r²SCAN", "starting_structure": "a calculated one from the Alexandria database"}, "values": {"filled_shells": {"Mn 3d": {"electrons_per_atom": 5.6, "centre_eV": -2.79, "lower_mark_eV": -4.6, "upper_mark_eV": -0.9}, "Ni 3d": {"electrons_per_atom": 8.9, "centre_eV": -2.12, "lower_mark_eV": -4.0, "upper_mark_eV": -0.7}, "Al 3p": {"electrons_per_atom": 2.5, "centre_eV": -4.37, "lower_mark_eV": -7.7, "upper_mark_eV": -1.4}}, "states_at_the_fermi_level_per_eV_per_atom": 0.65, "mean_states_per_eV_per_atom_in_ranges_from_the_fermi_level": {"−1.5 to 0 eV": 1.67, "−0.3 to 0 eV": 0.72, "0 to 0.3 eV": 0.76, "0 to 1.5 eV": 0.48}, "shares_at_the_fermi_level_percent": {"Ni 3d": 77, "Al 3p": 6, "Mn 3d": 4, "the rest": 12}, "states_at_the_fermi_level_per_eV_per_atom_of_its_element": {"Mn 3d": 0.31, "Ni 3d": 0.7, "Al 3p": 0.23}}, "ground_state": {"method": "r²SCAN", "program": "our DFT code", "energy_above_hull_meV_per_atom": 78, "magnetic_order": "ferromagnetic"}, "notes_on_the_results": {"notes": ["Within 1.5 eV of the Fermi level the density of states, per eV and atom and averaged over about 0.1 eV, is highest (2.53) at −1.00 eV. Within 1.5 eV of the Fermi level it is lowest (0.31) at +1.25 eV."]}, "run_times": {"this_property": ["Our DFT code, r²SCAN single point with density of states (11 atoms, 700 k-points, 4,332-point k-mesh for the density of states, spin-polarised): 3.4 min on 16 vCPUs (AMD EPYC)."]}}